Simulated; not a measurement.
{"formula": "CuIn2AsSe2", "space_group": "I-4m2", "property": "surface energy and work function", "of": {"face": "(1 0 1)", "terminations": ["As, with In at 0.36 Å beneath it as cut", "Cu, with Se at 0.29 Å beneath it as cut"]}, "method": {"name": "r²SCAN+rVV10 on a slab", "program": "dft", "known_error": "In our r²SCAN tests, work functions were 0.2 eV too low on average and up to 0.7 (37 faces of 16 crystals), and five elements' mean surface energies within 21% of measurement; compounds' are untested."}, "notes": ["The surface stress is rough: in our test on one face of a metal, it went from 0.8 to 1.9 N/m with the mesh and the thickness.", "The cut breaks 2.7 Cu–Se (2.42 Å), 2.7 In–As (2.61 Å) and 2.7 In–Se (2.63 Å) bonds per nm², for the two new faces together.", "The slab's two sides differ, so its energy and stress are their means, and any pair of numbers is in the order of the terminations.", "The slab is bare and stoichiometric. A learned potential (PET-OMat) chose its cut and starting positions, from which r²SCAN+rVV10 relaxed it, with its middle held. A reconstruction may have been missed, and no other thickness was tried.", "The remaining notes are on the crystal's structure and ground state.", "r²SCAN+rVV10 puts Cu's and Ag's filled d levels too high, so such a compound's gap is typically 0.6 to 1.1 eV too narrow, and can close."], "structure": {"cell": {"a": 4.189, "c": 17.451}, "sites": [["Cu", "2a", 0, 0, 0], ["In", "4e", 0, 0, 0.3391], ["As", "2c", 0, 0.5, 0.25], ["Se", "4f", 0, 0.5, 0.57]], "relaxed_in": "r²SCAN+rVV10", "starting_structure": "a calculated one from the Materials Project", "slab": {"atoms": 24, "thickness_A": 16.3, "surface_cell": {"a": 4.19, "b": 9.21, "gamma": 103.1}}}, "values": {"mean_surface_energy_J_per_m2": 0.66, "work_function_eV": [5.16, 4.31], "mean_tensile_surface_stress_averaged_over_directions_N_per_m": 0.3, "outer_atoms_move_out_from_slab_middle_A": [{"As": 0.31}, {"Cu": -0.52}]}, "ground_state": {"method": "r²SCAN+rVV10", "program": "dft", "energy_above_hull_meV_per_atom": 9, "magnetic_order": "none"}, "notes_on_the_results": {"notes": ["Another cut of this face gives 0.67 J/m², as the mean of its two sides."]}, "run_times": {"this_property": ["The learned potential PET-OMat, first guess at the structure, which DFT may not use (6 atoms): 13 s on 4 vCPUs (AMD EPYC).", "The learned potential PET-OMat, screening and relaxations of candidate slabs, 3 runs (at most 112 atoms): from 2.0 min (1 face) to 3.7 min (13 faces) on 16 vCPUs (AMD EPYC), summing to 8.0 min.", "r²SCAN+rVV10 relaxation in a fixed cell (24 atoms, 49 k-points, cell with vacuum, 4 steps): 32 s on 16 vCPUs (AMD EPYC).", "r²SCAN+rVV10 single point, 2 runs: 80 s (24 atoms, 100 k-points, cell with vacuum) and 2.0 min (12 atoms, 800 k-points) on 4 vCPUs (AMD EPYC 9R45).", "r²SCAN+rVV10 single point with band energies (24 atoms, 100 k-points, bands at 17 k-points, cell with vacuum): 1.8 min on 4 vCPUs (Intel Xeon 6975P-C).", "r²SCAN+rVV10 relaxation in a fixed cell, 4 runs (cell with vacuum): from 1.7 min (24 atoms, 36 k-points, 5 steps) to 15 min (60 atoms, 20 k-points, 10 steps) on 16 vCPUs (Intel Xeon), summing to 21 min.", "r²SCAN+rVV10 single point, 5 runs: from 1.7 min (12 atoms, 700 k-points) to 6.7 min (60 atoms, 35 k-points, cell with vacuum) on 16 vCPUs (Intel Xeon), summing to 15 min.", "r²SCAN+rVV10 single point, 2 runs (6 atoms): 5.2 min (1,300 k-points) and 5.5 min (1,248 k-points) on 4 vCPUs (Intel Xeon).", "Together these used 13 vCPU-hours.", "These runs were for 5 cuts of its faces together."]}}